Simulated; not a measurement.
{"formula": "Zn2CoF6", "space_group": "C2/c", "property": "effective masses", "method": {"name": "r²SCAN+U without spin–orbit coupling or phonons, as the bare bands' conductivity masses, averaged over each edge's carriers at 300 K", "program": "The DFT code and BoltzTraP2 26.3.1"}, "notes": ["A carrier's mass is the harmonic mean over directions.", "The distance to the next band is the least at one k-point, among the states within 0.1 eV of the edge.", "The moments are held in their order, which a real crystal may have lost at 300 K. Another order, even of nearly the same energy, can halve or double a heavy mass.", "Values are capped at 50 mₑ. A heavier mass is only rough, and the interpolation's noise can make it far too light.", "These masses can depend strongly on the U, and with the same U two codes differed by a quarter in one of our tests. Real carriers in such a crystal may hop as small polarons, which are left out.", "The remaining notes are on the crystal's structure and ground state.", "In our tests on five chlorides and bromides, the gap in r²SCAN with a U was up to 1.5 eV too narrow. We have tested no fluoride, whose gap may be several eV too narrow.", "r²SCAN+U can choose the wrong magnetic order, or give one to a crystal that really has none."], "caution": "Some of these results are doubtful; see the notes after them.", "values": {"electron_mass_mₑ": 0.49, "electron_density_of_states_mass_mₑ": 0.49, "effective_density_of_conduction_states_at_300_K_per_cm3": 8.5e+18, "distance_to_the_next_conduction_band_of_its_spin_eV": 0.51, "hole_mass_mₑ": "over 50", "hole_masses_by_direction_mₑ": {"along c": 31, "normal to the bc plane": "over 50", "along b": "over 50"}, "hole_density_of_states_mass_mₑ": 25, "effective_density_of_valence_states_at_300_K_per_cm3": 3.1e+21, "distance_to_the_next_valence_band_of_its_spin_eV": 0.0}, "structure": {"cell": {"a": 8.639, "b": 9.954, "c": 5.022, "beta": 106.59}, "sites": [["Zn", "8f", 0.1704, 0.0968, -0.0009], ["Co", "4e", 0, 0.4004, 0.25], ["F", "8f", 0.0989, 0.0884, 0.5885], ["F", "8f", 0.1378, 0.2813, 0.1016], ["F", "8f", 0.1478, 0.4521, 0.6359]], "relaxed_in": "r²SCAN+U (U = 2.3 eV on Co)", "starting_structure": "a calculated one from the Alexandria database"}, "ground_state": {"method": "r²SCAN+U", "program": "dft", "energy_above_hull_meV_per_atom": 84, "magnetic_order": "antiferromagnetic", "kind_of_order_is_decided_in_this_method": false}, "notes_on_the_results": {"notes": ["Holes: 31.0 mₑ along c, 740 normal to the bc plane and 4800 along b, with a harmonic mean of 89. Their density-of-states mass, with all bands and valleys, is 24.6 mₑ. At the edge's own wavevector, the next band of its spin lies 0.03 eV lower. Among the states within 0.1 eV of the edge, that vertical distance falls to zero.", "The magnetic cell is twice as large as the crystal's primitive cell. That folds the bands, so the next band can be the same one, brought from another wavevector.", "The remaining notes are on the crystal's structure and ground state.", "The magnetic order is undecided, since the lowest states are too close to rank with confidence.", "The gap depends on the order: in r²SCAN+U and on the same k-points, another state, with a net moment of 3.0 μB per formula unit, has a gap that is 0.08 eV narrower."], "on_the_method": {"known_error": "We have no test on magnets or on bands as narrow as its holes', whose masses depend strongly on the functional and the U, and whose real carriers often hop as small polarons."}}, "run_times": {"this_property": ["r²SCAN+U single point with band energies, 8 runs (36 atoms, 96 k-points, spin-polarised): from 31 s (bands at 1 k-point) to 2.0 min (bands at 160 k-points) on 16 vCPUs (AMD EPYC), summing to 11 min.", "BoltzTraP2, band interpolation and Boltzmann transport (36 atoms, 10 bands, 237 irreducible k-points): 5 s on 4 vCPUs (Intel Xeon).", "Together these used 2.8 vCPU-hours."]}}